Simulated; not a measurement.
{"series": "Ions by the loss of H from SnH₄₋ₙMeₙ, in the gas", "what_changes": "the number of H ligands that Me replaces, n", "about": "These values are gathered from the members' own records, and the series may have further members that aren't given here. A pair of members is compared in the methods that have both. The methods disagree on it if two put it in opposite orders, each by more than any stated margin, and it's otherwise too close to tell if one is within that margin. Signs are counted likewise. A percentage is null where the mean size is within the margin. Agreement between methods doesn't show that they're right.", "quantities": [{"quantity": "the threshold at 0 K of dissociative attachment, with the electron on what is lost, in eV", "methods_and_checks": ["A threshold is the least energy that an electron has to bring for the parts at rest, with no barrier or resonance calculated, and a negative one means that the step gives out energy. Single points in PySCF, in a triple-zeta basis with diffuse functions (quadruple zeta for CCSD(T)), on ωB97X-D3(BJ) structures, with a shared spin–orbit shift and, unless the value is vertical, zero-point energy. A member may never have been made. Each ion has the lowest form that any start reached. Other isomers weren't searched for, and may lie lower. Thresholds of attachment aren't checked against measurements."], "members": [{"member": "e⁻ + SnH3Me → SnH2Me + H⁻", "ωB97M-V": 2.46, "PBE0-D3(BJ)": 2.53, "r²SCAN-D4": 2.44, "B2GP-PLYP-D3(BJ)": 2.65, "CCSD(T)": 2.52}, {"member": "e⁻ + SnH2Me2 → SnHMe2 + H⁻", "ωB97M-V": 2.48, "PBE0-D3(BJ)": 2.54, "r²SCAN-D4": 2.44, "B2GP-PLYP-D3(BJ)": 2.65, "CCSD(T)": 2.54}, {"member": "e⁻ + SnHMe3 → SnMe3 + H⁻", "ωB97M-V": 2.48, "PBE0-D3(BJ)": 2.54, "r²SCAN-D4": 2.44, "B2GP-PLYP-D3(BJ)": 2.65, "CCSD(T)": 2.55}], "agreement": {"margin": 0.05, "all methods": {"on_each_member's_sign": {"agree": 3, "disagree": 0}, "on_each_pair's_order": {"agree": 0, "disagree": 0, "too_close_to_tell": 3}}, "PBE0-D3(BJ) against ωB97M-V": {"on_each_member's_sign": {"agree": 3, "disagree": 0}, "on_each_pair's_order": {"agree": 0, "disagree": 0, "too_close_to_tell": 3}, "mean_difference": 0.0633, "mean_absolute_difference_as_percent_of_the_mean_size": 2.6, "mean_absolute_difference_in_changes_between_members_as_percent_of_their_mean_size": null}, "r²SCAN-D4 against ωB97M-V": {"on_each_member's_sign": {"agree": 3, "disagree": 0}, "on_each_pair's_order": {"agree": 0, "disagree": 0, "too_close_to_tell": 3}, "mean_difference": -0.0333, "mean_absolute_difference_as_percent_of_the_mean_size": 1.3, "mean_absolute_difference_in_changes_between_members_as_percent_of_their_mean_size": null}, "B2GP-PLYP-D3(BJ) against ωB97M-V": {"on_each_member's_sign": {"agree": 3, "disagree": 0}, "on_each_pair's_order": {"agree": 0, "disagree": 0, "too_close_to_tell": 3}, "mean_difference": 0.177, "mean_absolute_difference_as_percent_of_the_mean_size": 7.1, "mean_absolute_difference_in_changes_between_members_as_percent_of_their_mean_size": null}, "CCSD(T) against ωB97M-V": {"on_each_member's_sign": {"agree": 3, "disagree": 0}, "on_each_pair's_order": {"agree": 0, "disagree": 0, "too_close_to_tell": 3}, "mean_difference": 0.0633, "mean_absolute_difference_as_percent_of_the_mean_size": 2.6, "mean_absolute_difference_in_changes_between_members_as_percent_of_their_mean_size": null}}}, {"quantity": "the threshold at 0 K of dissociative ionisation, in eV", "methods_and_checks": ["A threshold is the least energy that an electron has to bring for the parts at rest, with no barrier or resonance calculated, and a negative one means that the step gives out energy. Single points in PySCF, in a triple-zeta basis with diffuse functions (quadruple zeta for CCSD(T)), on ωB97X-D3(BJ) structures, with a shared spin–orbit shift and, unless the value is vertical, zero-point energy. A member may never have been made. Each ion has the lowest form that any start reached. Other isomers weren't searched for, and may lie lower. The check that follows covers only the members that are marked as within it. On 16 measured thresholds of dissociative ionisation (of halomethanes, three hydrides and three carbonyls), ωB97M-V is off by a mean of 0.25 eV (2.1%), which passes the limit of 3% that was set beforehand, as do its trends."], "members": [{"member": "e⁻ + SnH3Me → SnH2Me⁺ + H + 2 e⁻", "ωB97M-V": 10.3, "PBE0-D3(BJ)": 10.22, "r²SCAN-D4": 10.33, "B2GP-PLYP-D3(BJ)": 10.22, "CCSD(T)": 10.37}, {"member": "e⁻ + SnH2Me2 → SnHMe2⁺ + H + 2 e⁻", "ωB97M-V": 9.89, "PBE0-D3(BJ)": 9.79, "r²SCAN-D4": 9.89, "B2GP-PLYP-D3(BJ)": 9.8, "CCSD(T)": 9.97}, {"member": "e⁻ + SnHMe3 → SnMe3⁺ + H + 2 e⁻", "ωB97M-V": 9.55, "PBE0-D3(BJ)": 9.42, "r²SCAN-D4": 9.52, "B2GP-PLYP-D3(BJ)": 9.45, "CCSD(T)": 9.63}], "agreement": {"margin": 0.05, "all methods": {"on_each_member's_sign": {"agree": 3, "disagree": 0}, "on_each_pair's_order": {"agree": 3, "disagree": 0}}, "PBE0-D3(BJ) against ωB97M-V": {"on_each_member's_sign": {"agree": 3, "disagree": 0}, "on_each_pair's_order": {"agree": 3, "disagree": 0}, "mean_difference": -0.103, "mean_absolute_difference_as_percent_of_the_mean_size": 1.0, "mean_absolute_difference_in_changes_between_members_as_percent_of_their_mean_size": 6.7}, "r²SCAN-D4 against ωB97M-V": {"on_each_member's_sign": {"agree": 3, "disagree": 0}, "on_each_pair's_order": {"agree": 3, "disagree": 0}, "mean_difference": 0.0, "mean_absolute_difference_as_percent_of_the_mean_size": 0.2, "mean_absolute_difference_in_changes_between_members_as_percent_of_their_mean_size": 8.0}, "B2GP-PLYP-D3(BJ) against ωB97M-V": {"on_each_member's_sign": {"agree": 3, "disagree": 0}, "on_each_pair's_order": {"agree": 3, "disagree": 0}, "mean_difference": -0.09, "mean_absolute_difference_as_percent_of_the_mean_size": 0.9, "mean_absolute_difference_in_changes_between_members_as_percent_of_their_mean_size": 2.7}, "CCSD(T) against ωB97M-V": {"on_each_member's_sign": {"agree": 3, "disagree": 0}, "on_each_pair's_order": {"agree": 3, "disagree": 0}, "mean_difference": 0.0767, "mean_absolute_difference_as_percent_of_the_mean_size": 0.8, "mean_absolute_difference_in_changes_between_members_as_percent_of_their_mean_size": 1.3}}}, {"quantity": "the threshold at 0 K of dissociative attachment, with the electron on what remains, in eV", "methods_and_checks": ["A threshold is the least energy that an electron has to bring for the parts at rest, with no barrier or resonance calculated, and a negative one means that the step gives out energy. Single points in PySCF, in a triple-zeta basis with diffuse functions (quadruple zeta for CCSD(T)), on ωB97X-D3(BJ) structures, with a shared spin–orbit shift and, unless the value is vertical, zero-point energy. A member may never have been made. Each ion has the lowest form that any start reached. Other isomers weren't searched for, and may lie lower. Thresholds of attachment aren't checked against measurements."], "members": [{"member": "e⁻ + SnH3Me → SnH2Me⁻ + H", "ωB97M-V": 1.53, "PBE0-D3(BJ)": 1.46, "r²SCAN-D4": 1.44, "B2GP-PLYP-D3(BJ)": 1.48, "CCSD(T)": 1.5}, {"member": "e⁻ + SnH2Me2 → SnHMe2⁻ + H", "ωB97M-V": 1.64, "PBE0-D3(BJ)": 1.59, "r²SCAN-D4": 1.55, "B2GP-PLYP-D3(BJ)": 1.57, "CCSD(T)": 1.6}, {"member": "e⁻ + SnHMe3 → SnMe3⁻ + H", "ωB97M-V": 1.69, "PBE0-D3(BJ)": 1.65, "r²SCAN-D4": 1.6, "B2GP-PLYP-D3(BJ)": 1.6, "CCSD(T)": 1.64}], "agreement": {"margin": 0.05, "all methods": {"on_each_member's_sign": {"agree": 3, "disagree": 0}, "on_each_pair's_order": {"agree": 2, "disagree": 0, "too_close_to_tell": 1}}, "PBE0-D3(BJ) against ωB97M-V": {"on_each_member's_sign": {"agree": 3, "disagree": 0}, "on_each_pair's_order": {"agree": 2, "disagree": 0, "too_close_to_tell": 1}, "mean_difference": -0.0533, "mean_absolute_difference_as_percent_of_the_mean_size": 3.3, "mean_absolute_difference_in_changes_between_members_as_percent_of_their_mean_size": 18.8}, "r²SCAN-D4 against ωB97M-V": {"on_each_member's_sign": {"agree": 3, "disagree": 0}, "on_each_pair's_order": {"agree": 2, "disagree": 0, "too_close_to_tell": 1}, "mean_difference": -0.09, "mean_absolute_difference_as_percent_of_the_mean_size": 5.6, "mean_absolute_difference_in_changes_between_members_as_percent_of_their_mean_size": 0.0}, "B2GP-PLYP-D3(BJ) against ωB97M-V": {"on_each_member's_sign": {"agree": 3, "disagree": 0}, "on_each_pair's_order": {"agree": 2, "disagree": 0, "too_close_to_tell": 1}, "mean_difference": -0.07, "mean_absolute_difference_as_percent_of_the_mean_size": 4.3, "mean_absolute_difference_in_changes_between_members_as_percent_of_their_mean_size": 25.0}, "CCSD(T) against ωB97M-V": {"on_each_member's_sign": {"agree": 3, "disagree": 0}, "on_each_pair's_order": {"agree": 2, "disagree": 0, "too_close_to_tell": 1}, "mean_difference": -0.04, "mean_absolute_difference_as_percent_of_the_mean_size": 2.5, "mean_absolute_difference_in_changes_between_members_as_percent_of_their_mean_size": 12.5}}}]}